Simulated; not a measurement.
{"property": "local vibrational modes of a defect", "host": "bulk 2H-WSe₂", "formula": "WSe2", "defect": "Cl on a site of Se paired with Mo on a site of W", "symbol": "Cl_Se–Mo_W", "charge": "+1", "space_group_of_the_host": "P6_3/mmc", "series": ["Local modes of Cl on a site of Se paired with another defect, in bulk 2H-WSe₂", "Local modes of Cl_Se–Mo_W in bulk 2H-WSe₂, by charge", "Local modes of Cl_Se–Mo_W(+1) across hosts"], "method": "Every value is calculated by DFT, and not measured, in the plane-wave PAW program VASP 6.6.1, and is in the meta-GGA r²SCAN unless it's under another method's name. The cell has 72 sites, on the measured lattice (Schutte et al., Journal of Solid State Chemistry, 1987, doi:10.1016/0022-4596(87)90057-0), with one mean-value k-point, a cutoff of 500 eV and the PAW files Cl_GW, Mo_sv_GW, Se_GW and W_sv_GW. Its charge has a uniform background, and its forces no correction for that. Each run began with a rough one in PBEsol, from neutral atoms, whose mismatch in charge can set off a BRMIX warning there. The form and spin that it starts from were the lowest at this charge in HSE06, in a search of many sites, shapes and spins in our DFT code, on an earlier build, in which this charge is stable for some Fermi levels. That leaves out states whose carrier spreads into the host's bands. Such a search misses a lower form in about 4% of cases. r²SCAN relaxed that start, and moved the light atom (Cl#1) by ±0.02 Å along three axes. The other force constants began as the perfect supercell's in r²SCAN, with guessed springs for new bonds. Those that a local mode needs were then calculated, by further moves along it, until at least 95% of it lay along calculated moves. That analysis is by our own code. To compare methods, the screened hybrid HSE06 and the GGAs PBEsol and RPBE were each set to relax the defect in that cell, and to move it there along the highest of those modes, up to three (only the highest of a degenerate set), allowing for a small change in their shape. All keep that one lattice. Each method's own would change its values. There is no dispersion term, spin–orbit coupling, temperature or zero-point expansion of the lattice.", "lab_check": "For modes of heavier atoms, r²SCAN passed a check against 45 measured lines in semiconductors, with none in an oxide. It found no mode for one. Its harmonic values of the rest were 2.0% off on average and 9% at worst, and its changes between defects in one host were 8% off, with the right sign in 269 of the 270 that were over 3%. HSE06 was about 2% off, and PBEsol and RPBE 3 to 4% too low. Over both H and heavier atoms, 45 isotope shifts were 4.6% off. Most of the measured lines were read in abstracts, reviews and tables, and no mode in a gap of the host's bands was among them.", "known_error": "In 95 defects in oxides, nitrides and other crystals with wide gaps, a cell of about twice this size changed local modes by 0.5% on average and 2.6% at most, but for one that relaxed otherwise. A 2×2×2 k-mesh changed those of about 120 defects by 0.2% on average and 3% at most. Harder PAW files at 950 eV changed 115 defects' modes by 0.5% on average and 7% at most. Moving every atom changed three defects' by at most 0.2%. A mode near a band's edge can count as local in one cell and not in another, and one can be missed if it's weakly localised, above all in a gap, or if it lies mostly on a displaced neighbour. Under 1,000 cm⁻¹ HSE06's values, which come from its forces, are now and then rough. ", "definitions": "A local mode here lies outside the perfect crystal's phonon bands (over 1% above their top, or in a gap and 2.5% clear of them), and has at least 30% of its kinetic energy on the light atoms and their neighbours. The defect's other atoms may have modes of their own, which are given apart, and only where they were calculated and lie over 2% above the bands. The point group is that of the atoms within about 3 Å of the defect, to 0.05 Å. Modes that it makes degenerate are given as one, at their mean, since the cell's shape and its k-points can split them, and can lower the point group too. Wavenumbers are harmonic unless they're called anharmonic, and are for each element's commonest isotope. Whether a mode shows in infrared absorption or Raman scattering isn't calculated. A light atom's force constants and own wavenumbers are with every other atom held, along its three principal axes, and aren't lines of a spectrum. Its quartiles are those of the wavenumbers among which its kinetic energy along that axis is shared once all atoms move. Inside the host's bands these are rough, since they rest mostly on the perfect crystal's force constants, and are no sharp lines. A small v is a vacancy.", "structure_in_r²SCAN": {"shape": "One Cl lies on a 3-fold site of Se, with 2 W at 2.46 Å and 1 Mo at 2.47 Å. One Mo lies on a 6-fold site of W, with 1 Cl at 2.47 Å and 5 Se at 2.52 to 2.53 Å. Those two atoms are 2.47 Å apart.", "point_group": "Cs", "atoms_Å": {"Cl#1": "0.000 0.000 0.000", "W#2": "0.006 1.894 -1.573", "W#3": "-1.639 -0.953 -1.573", "Mo#4": "1.656 -0.956 -1.562"}, "largest_force_left_eV/Å": 0.008}, "electrons_in_r²SCAN": {"net_spin_μB": 0, "least_gap_within_one_spin_at_the_k_point_eV": 1.41, "energies_of_other_net_spins_above_it_unrelaxed_eV": {"2 μB": 1.41}}, "top_of_the_host's_phonon_bands_in_r²SCAN": "313 cm⁻¹, from the force constants of a perfect cell of 120 sites. Those lack the long-range field of the longest longitudinal optical waves, which may lie higher, or in a gap. Without that field a gap among the optical bands can also close, and a mode in it then isn't listed.", "local_modes": [{"r²SCAN_wavenumber_cm⁻¹": 333, "degeneracy": 1, "lies": "6% above the host's phonon bands", "shares_of_its_kinetic_energy": {"Mo#4": 0.44, "Cl#1": 0.19}, "moves_for_a_longest_of_1": {"Cl#1": "-0.41 0.23 0.88", "W#2": "0.00 0.01 -0.11", "W#3": "-0.01 0.00 -0.11", "Mo#4": "0.14 -0.09 -0.89"}, "changes_of_bonds_with_those_moves": {"Cl#1–W#2": 0.46, "Cl#1–W#3": 0.46, "Cl#1–Mo#4": 1.61}, "isotopes_in_r²SCAN": [{"change": "³⁷Cl in place of ³⁵Cl at Cl#1", "wavenumber_cm⁻¹": 332, "shift_cm⁻¹": -1.5}], "by_method_cm⁻¹": {"r²SCAN": 333, "HSE06": 343, "PBEsol": 330, "RPBE": 324}, "methods'_range_as_%_of_their_mean": 5.6}], "light_atoms_in_r²SCAN": [{"atom": "Cl#1", "neighbours_Å": {"W#2": 2.462, "W#3": 2.463, "Mo#4": 2.469}, "principal_axes": [{"axis": "0.16 -0.15 0.98", "force_constant_eV/Å²": 10.2, "own_wavenumber_cm⁻¹": 281, "quartiles_cm⁻¹": [270, 300, 300]}, {"axis": "0.14 0.98 0.13", "force_constant_eV/Å²": 9.52, "own_wavenumber_cm⁻¹": 272, "quartiles_cm⁻¹": [270, 290, 290]}, {"axis": "0.98 -0.11 -0.17", "force_constant_eV/Å²": 9.32, "own_wavenumber_cm⁻¹": 269, "quartiles_cm⁻¹": [250, 280, 310]}]}], "bonds_by_method_Å": {"mean from Cl#1 to W#2 and W#3": {"r²SCAN": 2.463, "HSE06": 2.447, "PBEsol": 2.443, "RPBE": 2.471}}, "host_crystal": {"primitive_cell_Å": ["3.2820 0.0000 0.0000", "-1.6410 2.8423 0.0000", "0.0000 0.0000 12.9600"], "supercell_matrices": {"72 sites": [[-2, 2, 0], [-4, -2, 0], [1, 0, 1]]}}, "run_times": ["r²SCAN relaxation, force constants and local modes, in VASP, in the small cell (72 atoms): 2,437 s on 16 vCPUs (AMD EPYC).", "HSE06 relaxation and displacements, in VASP, in the small cell (72 atoms): 4,028 s on 32 vCPUs (Intel Xeon).", "PBEsol relaxation and displacements, in VASP, in the small cell (72 atoms): 556 s on 16 vCPUs (AMD EPYC).", "RPBE relaxation and displacements, in VASP, in the small cell (72 atoms): 840 s on 16 vCPUs (AMD EPYC).", "r²SCAN single point at another spin, in VASP, in the small cell (72 atoms): 402 s on 32 vCPUs (AMD EPYC)."]}